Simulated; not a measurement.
{"formula": "Ba2VN3", "space_group": "Cmce", "property": "point defect", "of": {"defect": "O on N's site", "site": ["N", "8f", 0, 0.0961, 0.3658]}, "method": {"name": "r²SCAN supercell at one k-point, searched from several starting structures in PBEsol, relaxed in VASP, given its energies by single points in our DFT code, corrected for its size, and set against HSE06's band edges", "program": "VASP 6.6.1 for the supercells' structures, with our DFT code for their energies, our DFT code for the band edges and the permittivity, and pydefect 0.10.1 for the correction", "known_error": "Twenty donors' levels were 0.15 eV from measured ones on average, but the seven deeper than 0.1 eV were 0.4 off and the worst 1.4; formation energies were 0.5 eV off for Schottky and Frenkel pairs, nearly all in halides, and a like calculation of neutral oxygen vacancies was 0.8 eV off. All those tests but the oxygen vacancies' had VASP's energies for the supercells, and not our DFT code's. The cells weren't relaxed again in our DFT code, which would usually change the energies only slightly."}, "notes": ["The remaining notes are on the crystal's structure and ground state.", "The gap in r²SCAN is typically 20 to 30% too narrow, by our tests."], "caution": "Some of these results are doubtful; see the notes after them.", "values": {"host_band_gap_eV": 2.4, "stable_charges": [1, 0], "further_charges_may_be_stable": true, "transition_levels": [{"charges": "+1/0", "above_valence_band_eV": 2.36, "below_conduction_band_eV": 0.04, "kind": "probably a shallow donor"}], "formation_energy_with_fermi_level_at_valence_band_top_eV": {"+1": -1.85, "0": 0.51}, "formation_energy_with_fermi_level_in_mid_gap_eV": -0.65, "growth_for_these_energies": {"favours_the_defect": "most", "chemical_potentials_from_elements_at_0_K_eV": {"O": -4.75, "N": -1.77}, "in_equilibrium_with": ["solid BaO from the Materials Project", "solid VN from the Materials Project"]}, "unpaired_electrons": {"+1": 0, "0": 1}}, "structure": {"cell": {"a": 5.885, "b": 11.576, "c": 12.998}, "sites": [["Ba", "8f", 0, 0.0558, 0.1456], ["Ba", "8f", 0, 0.1411, 0.5775], ["V", "8f", 0, 0.245, 0.3321], ["N", "8e", 0.25, 0.277, 0.25], ["N", "8f", 0, 0.0961, 0.3658], ["N", "8f", 0, 0.1665, 0.9426]], "relaxed_in": "r²SCAN", "starting_structure": "a calculated one from the Materials Project"}, "ground_state": {"method": "r²SCAN", "program": "our DFT code", "energy_above_hull_meV_per_atom": 0, "magnetic_order": "none"}, "notes_on_the_results": {"notes": ["Charges from +1 to −1 were calculated, in a supercell of 72 atoms whose images lie 10.6 Å apart. There, at one mean-value k-point, away from Γ, VASP relaxed eleven defect structures with PBEsol, and then, with r²SCAN, the best at each charge that the defect held. A relaxation stops, often at its first step in the second functional, once it is predicted to gain under 4 meV more in the first or 8 meV in the second, and that gain is counted. One that runs out of steps may have up to 50 meV left. The size correction (after Kumagai and Oba) uses a static permittivity of 18 to 26 by axis. Of three sites it is on the one that is lowest at a charge of +1, by 0.00 and 0.62 eV in PBEsol. Its other charges were started only there, and on another site its levels may differ.", "Aligned by the mean electrostatic potential, HSE06's valence-band top lies 0.40 eV below r²SCAN's, and its conduction-band bottom 0.26 eV above r²SCAN's, whose gap is 1.75 eV with the supercell's settings. Unless it is said below, a deep level stays put while those edges move, so its depth changes by that edge's shift.", "The formation energies and levels are from single points in our DFT code with r²SCAN, at the same k-point, on the structures that VASP relaxed: the perfect cell's and the defect's at charges of +1 and 0. The elements' energies are our DFT code's too, as the chemical potentials are. The structures, the spins and the orbitals that decide which states count are VASP's. So are r²SCAN's own gap and band edges above.", "At a charge of 0 the electron has a wide orbital made of the band's own states, so that electron's energy is counted from the conduction-band bottom, and moves with it from r²SCAN to HSE06.", "At a charge of +1, it has 1 V at 1.83 Å, where N had 1 V at 1.78 Å. At a charge of 0, with one unpaired electron and 72% of the atoms' spin on six V, it has 1 V at 1.83 Å, where N had 1 V at 1.78 Å.", "At a charge of −1 the extra electrons spread widely from each of the search's usual starting structures that settled in PBEsol, whose conduction band lies too low. So three distorted starting structures were relaxed again at a k-point where that band lies 0.25 eV higher. None gave a settled structure with those electrons localised in the gap. A DX centre isn't ruled out.", "N₂ and O₂ are taken as no richer than at 1000 K and 1 bar, and all else is at 0 K. With the Fermi level less than 1.85 eV above the valence-band top its energy is below zero, so it would form until it had pushed the Fermi level back.", "The level (+1/0) is probably shallow, since nearly all of its depth is the correction for the cell's size. Only the nearest neighbours are listed, so longer bonds may be left out. HSE06 often makes so wide a gap too narrow, by a few tenths of an eV or, in the widest, by over 2 eV, so levels may lie further from one edge or both than is given, and one just inside the true gap may be missed. The edges' error also passes into the formation energies of charged states, and of those with a shallow or localised carrier.", "The remaining notes are on the crystal's structure and ground state.", "Learned potentials relaxed some other structures of this formula and put them higher, and DFT didn't calculate them, so one may still be lower."]}, "run_times": {"this_property": ["Our DFT code, r²SCAN single point (24 atoms, 24 k-points): 13 s on 4 vCPUs (AMD EPYC).", "Our DFT code, HSE06 single point with band energies (24 atoms, 24 k-points, bands at 1 k-point): 3.1 min on 16 vCPUs (AMD EPYC).", "Our DFT code, r²SCAN single point with band energies (24 atoms, 75 k-points, bands at 4 k-points): 8 s on 16 vCPUs (AMD EPYC).", "Our DFT code, r²SCAN DFPT Γ-point phonons, permittivity and Born charges with their ground state (24 atoms, 48 k-points, further k-points of its own for the field's response): 1.9 min on 16 vCPUs (AMD EPYC).", "pydefect, finite-size charge corrections, 11 runs: 2 to 3 s each on 4 vCPUs, summing to 24 s.", "Our DFT code, r²SCAN single point, 3 runs (72 atoms, 1 k-point): from 27 s to 84 s (spin-polarised) on 4 vCPUs (Intel Xeon), summing to 2.5 min.", "Its runs, timed or not, include those on the perfect crystal, and any on an element, but not those behind its hull of competing phases."]}}